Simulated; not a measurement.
{"guest": "H", "face": "ScSi(010)", "about": "H in place of Sc, from the face inwards. That bears on whether it gathers at the face of a growing film of ScSi, or is buried in it. The face was cut from the crystal with a = 3.98, b = 9.87, c = 3.66 Å, with Sc outermost.", "method": "Plane-wave PAW DFT in VASP 6.6.1, with its usual datasets at 450 eV. rev-vdW-DF2 made the structures, from the proposals of the learned potential PET-MAD. RPBE, BEEF-vdW and r²SCAN+rVV10 are single points on those, with all lengths scaled to each one's own lattice. The face is an ideal one, in a small cell with no other defect, and energies are electronic unless they say otherwise. The slab is Sc24Si24, 12.5 Å thick with its lowest 16 atoms held, in a cell of 0.58 nm² by 26.1 Å. Its k-mesh is 3×3 for structures and 4×4 shifted for energies, which are extrapolated from a Gaussian smearing of 0.2 eV, and have a dipole correction. The slab's runs have no spin, and each state was tested for a magnet from one start in rev-vdW-DF2. Against rev-vdW-DF2's, lengths are +1.2% in RPBE, +0.1% in BEEF-vdW, +0.2% in r²SCAN+rVV10. The guest is counted from ½ H2, in the gas, and the atom that it replaces from solid Sc, which needn't be in equilibrium with this compound.", "search": "One Sc atom was replaced in each of 3 of its planes. At each site, PET-MAD relaxed 32 starts up to 1.5 Å off the site, and DFT the lowest one or two that stayed within 2.4 Å of it and left the other atoms on theirs. Any structure in which whole planes of the film had slid was set aside, even if lower, since these values are for the unfaulted film. The guest may be lower between the atoms, on top of the face, or where a neighbour has filled the site, none of which is sought here, and nor is any barrier.", "known_errors": ["Our check against measurements, mostly quoted ones, had only lone atoms in pure metals, with no halogen and only two on a lattice site. It added the interstitials' zero-point energies. For the deepest H's energy against the enthalpy of solution in the bulk, in 14 cases (H), rev-vdW-DF2 was off by a mean 0.11 eV (24% of their mean size), and by 21% in the changes between them, which met our mark. The first figure is 42% in RPBE, 52% in BEEF-vdW and 23% in r²SCAN+rVV10. For the face's state against the deepest, beside the enthalpy of segregation, in 15 cases (C, S, Si and H), rev-vdW-DF2 was off by a mean 0.29 eV (23% of their mean size), and by 56% in the changes between them, which missed our mark. The first figure is 25% in RPBE, 25% in BEEF-vdW and 30% in r²SCAN+rVV10. Those on a lattice site were off by 0.70 eV (50%) and 0.75 eV (79%), against measurements that we had marked beforehand as weak.", "In random samples, the differences between a case's states and tops moved by a mean 0.01 eV (1% of their mean size) and at most 0.10 eV, in 174 cases, with two more k-points each way in rev-vdW-DF2. Lone atoms' formation energies then moved by a mean 0.01 eV (1% of their mean size) and at most 0.14 eV, in 171 cases. The Bader charges' grid wasn't tested.", "Our DFT code, a second code with its own datasets, differed on the energies between states and tops by a mean 0.02 eV (1% of their mean size) and at most 0.14 eV, in 122 cases, and in r²SCAN+rVV10 by a mean 0.02 eV (1% of their mean size) and at most 0.15 eV, in 122 cases. It didn't repeat the formation energies.", "On lattice sites, a larger slab moved those differences in rev-vdW-DF2 by a mean 0.11 eV (13% of their mean size) and at most 0.53 eV, in 18 cases, and the formation energies by a mean 0.09 eV (5% of their mean size) and at most 0.59 eV, in 20 cases.", "Between the atoms, a larger slab moved those differences in rev-vdW-DF2 by a mean 0.08 eV (4% of their mean size) and at most 0.37 eV, in 9 cases, and the formation energies by a mean 0.05 eV (4% of their mean size) and at most 0.20 eV, in 9 cases.", "With three times the starts, on the same potential, 1 of 119 states and 1 of 15 tops were new or over 0.05 eV lower."], "sites": [{"site_under_the_outermost_atoms_Å": 0.0, "the_guest_lies": "at the side of the vacancy, whose own cost these energies include", "formation_energy_eV": {"rev-vdW-DF2": 1.97, "RPBE": 1.98, "BEEF-vdW": 2.09, "r²SCAN+rVV10": 2.07, "range": "0.12 eV, 6% of their mean size", "signs": "agree"}, "energy_over_that_at_4.8_Å_eV": {"rev-vdW-DF2": -1.12, "RPBE": -1.06, "BEEF-vdW": -1.11, "r²SCAN+rVV10": -1.14, "range": "0.08 eV, 7% of their mean size", "signs": "agree"}, "in_rev-vdW-DF2": {"move_off_the_site_Å": 1.85, "height_over_the_clean_face's_outermost_atoms_Å": -0.47, "nearest_neighbours_Å": {"Si": [1.73], "Sc": [2.01, 2.16]}, "bader_charge_e": -0.57, "largest_move_of_a_film_atom_Å": 0.08, "it_and_its_neighbours_Å": "H 0.00 0.00 -0.47; Si 1.73 0.06 -0.44; Sc -0.29 1.93 -0.02; Sc -0.29 0.06 -2.61"}}, {"site_under_the_outermost_atoms_Å": 2.6, "the_guest_lies": "at the side of the vacancy, whose own cost these energies include", "formation_energy_eV": {"rev-vdW-DF2": 2.98, "RPBE": 2.92, "BEEF-vdW": 3.07, "r²SCAN+rVV10": 3.07, "range": "0.15 eV, 5% of their mean size", "signs": "agree"}, "energy_over_that_at_4.8_Å_eV": {"rev-vdW-DF2": -0.11, "RPBE": -0.13, "BEEF-vdW": -0.13, "r²SCAN+rVV10": -0.14, "range": "0.03 eV, 24% of their mean size", "signs": "agree"}, "in_rev-vdW-DF2": {"move_off_the_site_Å": 2.3, "height_over_the_clean_face's_outermost_atoms_Å": -3.58, "nearest_neighbours_Å": {"Sc": [2.04, 2.12, 2.12], "Si": [2.44, 2.44]}, "bader_charge_e": -0.55, "largest_move_of_a_film_atom_Å": 0.1, "it_and_its_neighbours_Å": "H 0.00 0.00 -3.58; Sc 1.82 0.00 -2.66; Sc -0.11 1.75 -4.77; Sc -0.11 -1.75 -4.77; Si -0.16 1.85 -2.00; Si -0.16 -1.85 -2.00"}}, {"site_under_the_outermost_atoms_Å": 4.8, "the_guest_lies": "at the side of the vacancy, whose own cost these energies include", "formation_energy_eV": {"rev-vdW-DF2": 3.09, "RPBE": 3.05, "BEEF-vdW": 3.19, "r²SCAN+rVV10": 3.21, "range": "0.16 eV, 5% of their mean size", "signs": "agree"}, "in_rev-vdW-DF2": {"move_off_the_site_Å": 2.35, "height_over_the_clean_face's_outermost_atoms_Å": -3.84, "nearest_neighbours_Å": {"Sc": [2.05, 2.1, 2.1], "Si": [2.46, 2.46]}, "bader_charge_e": -0.55, "largest_move_of_a_film_atom_Å": 0.1, "it_and_its_neighbours_Å": "H 0.00 0.00 -3.84; Sc 1.81 0.00 -4.79; Sc -0.13 1.75 -2.68; Sc -0.13 -1.75 -2.68; Si -0.20 1.84 -5.46; Si -0.20 -1.84 -5.46"}}], "doubts": ["Some of these results are doubtful; see the notes after them."], "notes_on_the_results": {"doubts": ["The state at 2.6 Å may be a magnet, as its test with spin gave no usable energy."]}, "run_times": ["rev-vdW-DF2 single points on a crystal at several volumes in VASP, 2 runs (2 to 4 atoms): 442 to 665 s each on 16 vCPUs (AMD EPYC).", "RPBE single points on a crystal at several volumes in VASP, 2 runs (2 to 4 atoms): 56 to 237 s each on 16 vCPUs (AMD EPYC).", "BEEF-vdW single points on a crystal at several volumes in VASP, 2 runs (2 to 4 atoms): 589 to 801 s each on 16 vCPUs (AMD EPYC, Intel Xeon).", "r²SCAN+rVV10 single points on a crystal at several volumes in VASP, 2 runs (2 to 4 atoms): 231 to 716 s each on 16 vCPUs (AMD EPYC, Intel Xeon).", "a search with the learned potential PET-MAD, 4 runs (48 atoms): 39 to 70 s each on 16 vCPUs (AMD EPYC).", "rev-vdW-DF2 relaxation of a slab in VASP, with the learned potential PET-MAD choosing the steps, 9 runs (48 atoms): 464 to 1,079 s each on 16 vCPUs (AMD EPYC, Intel Xeon).", "rev-vdW-DF2 single point on a slab in VASP, with Bader's charges by critic2, 5 runs (48 atoms): 404 to 491 s each on 16 vCPUs (AMD EPYC, Intel Xeon).", "RPBE, BEEF-vdW and r²SCAN+rVV10 single points on a slab in VASP, 4 runs (48 atoms): 854 to 2,063 s each on 16 vCPUs (AMD EPYC, Intel Xeon).", "rev-vdW-DF2 test for spin in VASP, 4 runs (48 atoms): 1,075 to 8,190 s each on 16 vCPUs (AMD EPYC, Intel Xeon).", "rev-vdW-DF2 relaxation of a molecule, and its single points in four functionals, in VASP (2 atoms): 132 s on 16 vCPUs (AMD EPYC)."]}